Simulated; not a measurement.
{"formula": "Ti6SnSb", "space_group": "Pm-3", "property": "magnetic ordering temperature, exchange couplings and magnons", "method": {"name": "r²SCAN linear response, with a classical Monte Carlo", "program": "The DFT code and UppASD 6.0.2"}, "notes": ["The spins are turned slightly, with all the electrons free to relax, and the energy is mapped on E = −Σ J e·e over pairs of unit vectors, so a positive J favours parallel spins.", "The model leaves out anisotropy, which can hold a collinear order against a small gain.", "The Curie–Weiss temperature is much rougher than an ordering temperature, and can have the wrong sign where couplings compete.", "A coupling's neighbours are the number of such pairs that an atom of its first site has, on average.", "The values leave out spin–orbit coupling.", "The remaining notes are on the crystal's structure and ground state.", "r²SCAN can give a metal moments that are too large, or that the real one lacks, and can choose the wrong order."], "caution": "Some of these results are doubtful; see the notes after them.", "values": {"curie_temperature_K": null, "mean_field_temperature_K": null, "curie_weiss_temperature_K": 243, "model_keeps_the_order": false, "magnon_bandwidth_meV": null, "mean_spins_with_what_they_induce_μB": {"Ti": 1.05}, "chief_couplings": [{"pair": "Ti–Ti", "distance_Å": 2.61, "neighbours": 1, "J_meV": 24.2}, {"pair": "Ti–Ti", "distance_Å": 2.64, "neighbours": 1, "J_meV": 14.9}, {"pair": "Ti–Ti", "distance_Å": 3.21, "neighbours": 8, "J_meV": 0.7}, {"pair": "Ti–Ti", "distance_Å": 4.91, "neighbours": 16, "J_meV": 3.7}, {"pair": "Ti–Ti", "distance_Å": 5.25, "neighbours": 2, "J_meV": -13.8}, {"pair": "Ti–Ti", "distance_Å": 5.25, "neighbours": 4, "J_meV": 1.5}, {"pair": "Ti–Ti", "distance_Å": 5.87, "neighbours": 2, "J_meV": -4.2}, {"pair": "Ti–Ti", "distance_Å": 5.87, "neighbours": 4, "J_meV": 3.1}, {"pair": "Ti–Ti", "distance_Å": 5.87, "neighbours": 2, "J_meV": -2.1}, {"pair": "Ti–Ti", "distance_Å": 10.5, "neighbours": 2, "J_meV": 2.0}, {"pair": "Ti–Ti", "distance_Å": 10.5, "neighbours": 4, "J_meV": 0.3}]}, "structure": {"cell": {"a": 5.25}, "sites": [["Ti", "6f", 0.2489, 0, 0.5], ["Sn", "1a", 0, 0, 0], ["Sb", "1b", 0.5, 0.5, 0.5]], "relaxed_in": "r²SCAN", "starting_structure": "a calculated one from the Open Quantum Materials Database"}, "ground_state": {"method": "r²SCAN", "program": "dft", "energy_above_hull_meV_per_atom": 4, "magnetic_order": "ferromagnetic"}, "notes_on_the_results": {"notes": ["In this calculation it is a metal. The moments on Sn (0.17 μB) and Sb (0.18 μB) count as induced, and not as spins. Induced moments are by Hirshfeld's partitioning.", "All of one atom's couplings add up to: Ti +62.8 meV. The model fades them out between 12 and 24 Å, and each sum is of the faded ones, though the chief couplings are given whole. Couplings that aren't listed change these sums markedly.", "Cooled in UppASD, the model ends in a spiral or canted state, 10 meV per spin below this order. That gain is 24.2% of the cooled state's energy. In that state the Ti–Ti pairs at 4.91 Å that are parallel in this order have a mean cosine of +0.45, and the Ti–Ti pairs at 5.25 Å that are parallel in this order have a mean cosine of −0.33.", "In a classical Monte Carlo (UppASD) the cooled state orders at 229 K, against 321 K in mean field. Since that state isn't the collinear order that was calculated, neither of its temperatures is given as a value. Couplings from small turns may not hold so far from the calculated order, so they suggest only that turning some spins would lower it. Moments this small change their size as they turn, which the model leaves out, so the temperatures may be wrong by a factor of two or more.", "The response is on a k-mesh of 686 points, with a smearing of 0.1 eV.", "A metal's distant couplings converge slowly. In our test on 142 metals of up to 16 atoms, by the force theorem, a k-mesh 1.5 times as fine, with the couplings faded out by 36 Å, changed the mean-field temperature by a median 1%. It changed those stiffnesses and magnon speeds that we would give as values by a median 3%, and one in ten by over 14%, and it reversed the order's stability against small turns in 9 of the metals."]}, "run_times": {"this_property": ["r²SCAN single point (8 atoms, 5×5×5 k-mesh, spin-polarised, light settings): 7 s on 4 vCPUs (AMD EPYC).", "r²SCAN single point with exchange couplings (8 atoms, 686 k-points, spin-polarised): 17 min on 8 vCPUs (Intel Xeon).", "UppASD, classical Heisenberg Monte Carlo temperature scan with the model's ground state (6 spins and 7,218 couplings per cell, supercells of some thousands of spins): 15 min on 4 vCPUs (AMD EPYC).", "Together these used 3.3 vCPU-hours."]}}